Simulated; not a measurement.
{"material": "amorphous Si₇₉Mg₂₁ oxynitride with 58% N", "family": "silicate glasses and oxynitrides", "design": {"base": "Si", "second": "Mg", "second_percent": 21, "third": null, "third_percent": 0, "fourth": null, "fourth_percent": 0, "nitrogen": 58}, "nominal_atomic_percent": {"Mg": 8.8, "N": 33.71, "O": 24.41, "Si": 33.09}, "method": "One cell of this glass, which learned potentials quenched from the melt and DFT then relaxed. One cell's values scatter about the glass's. Springs kept the hot anions from pairing. So fast a quench leaves more disorder than a real glass has, and the composition may really crystallise or unmix. VASP then calculated the cells in r²SCAN+rVV10 at one k-point, without spin. A cell counts as relaxed if no force is over 0.15 eV/Å. A learned potential proposes how the ions follow a strain or a field, and directions in which it slides are pinned. That can leave one cell's modulus a fifth too high. The moduli are Voigt's averages, an upper bound. Neighbours are counted within 1.32 times the cation's usual distance to its three nearest anions, and their means are over the cations. The mean bond length averages each kind of bond's median. The formation energy is from the elements' crystals and molecules, whose runs had their own cutoff and k-meshes, with no correction. The electrons' responses are plain r²SCAN's. The spectrum is of independent electrons on a finer mesh, with the empty bands raised by HSE06's shift. Tauc's line is fitted where α is 30,000 to 200,000 per cm, and no gap is given where it ends well below the cells' lowest transitions. The index is at 633 nm, from ε∞ in a finite field, with that spectrum's dispersion.", "check_against_measurements": {"summary": "Against measurements on dense films and bulk glasses of oxides and oxynitrides, this method's mean error, and its root-mean-square error in a change, were: density 1% low and 5% (45 cases); Young's modulus 18% low and 21% (29 cases); index 1% high and 3% (34 cases); dielectric constant κ 3% low and 37% (76 cases); Tauc gap 13% low and 23% (31 cases, and 1 with no value). Over amorphous materials of all sorts, they were 1% high and 2% for 50 bond lengths, and 1% high and 13% for 53 coordination numbers. No formation energy or thermal conductivity was compared.", "properties": {"density": {"bar": "met", "least_change_taken_as_resolved": "12%"}, "Young's modulus": {"bar": "missed, with an error in a change of 21% (23% among films), against a bar of 11% and 64% for predicting no change", "least_change_taken_as_resolved": "26%"}, "refractive index": {"bar": "missed, with an error in a change of 4.1% among films, against a bar of 3.5% and 19% for predicting no change", "least_change_taken_as_resolved": "7%"}, "dielectric constant κ": {"bar": "missed, with an error in a change of 37% (45% among films), against a bar of 15% and 90% for predicting no change", "least_change_taken_as_resolved": "57%"}, "Tauc gap": {"bar": "missed, with an error in a change of 23%, against a bar of 9% and 39% for predicting no change", "least_change_taken_as_resolved": "26%"}, "mean bond length": {"bar": "missed, with an error in a change of 2.7% among films, against a bar of 2% and 22% for predicting no change", "least_change_taken_as_resolved": "4%"}, "mean coordination number": {"bar": "missed, with an error in a change of 13% (15% among films), against a bar of 10% and 69% for predicting no change", "least_change_taken_as_resolved": "17%"}}}, "atoms_in_the_cell": {"Mg": 9, "N": 34, "O": 26, "Si": 34}, "density_g_per_cm3": 2.917, "youngs_modulus_gpa": 186.912, "mean_coordination": 4.256, "mean_bond_length_angstrom": 1.812, "formation_energy_ev_per_atom": -1.859, "bulk_modulus_gpa": 128.503, "shear_modulus_gpa": 74.314, "failures": [], "structure_from_the_learned_potential": {"cubic_cell_side_angstrom": 10.574, "positions_angstrom": {"Mg": [[4.713, 8.504, 7.819], [0.507, 3.306, 3.016], [7.826, 1.463, 7.854], [7.942, 5.398, 0.776], [7.964, 7.412, 6.733], [7.61, 9.509, 3.372], [0.585, 6.117, 2.112], [9.277, 4.283, 5.433], [8.542, 2.079, 0.195]], "N": [[8.339, 0.795, 2.278], [6.067, 6.016, 10.435], [9.886, 9.302, 1.363], [8.373, 6.016, 8.951], [1.791, 1.262, 6.396], [7.797, 8.455, 10.126], [10.535, 1.731, 0.948], [0.738, 6.897, 8.457], [0.525, 5.176, 4.138], [0.43, 2.044, 8.807], [9.767, 6.72, 6.097], [9.661, 1.043, 6.618], [0.547, 9.122, 6.315], [8.387, 3.255, 8.808], [3.593, 1.127, 2.094], [4.388, 1.526, 5.352], [0.221, 4.598, 9.684], [2.941, 5.356, 9.976], [7.079, 7.756, 4.773], [6.01, 5.512, 3.065], [9.736, 6.656, 0.593], [0.79, 10.498, 2.892], [9.168, 2.607, 4.132], [7.689, 7.714, 2.174], [8.548, 9.231, 7.509], [3.907, 6.546, 1.518], [2.47, 8.12, 10.146], [7.695, 3.559, 1.589], [2.82, 10.122, 4.63], [7.151, 1.684, 5.907], [2.383, 2.711, 0.017], [6.302, 2.585, 3.421], [2.489, 3.906, 5.932], [4.699, 3.88, 1.235]], "O": [[5.399, 3.876, 5.549], [4.496, 7.622, 3.903], [1.804, 0.126, 10.021], [5.441, 10.222, 3.568], [6.391, 7.599, 8.061], [7.608, 5.004, 6.539], [5.018, 9.18, 5.921], [8.632, 5.752, 3.852], [2.714, 9.651, 7.624], [8.819, 10.24, 4.867], [1.998, 2.156, 3.909], [10.32, 7.811, 3.589], [5.869, 10.413, 0.94], [5.21, 6.391, 6.087], [4.825, 1.715, 10.216], [1.647, 7.827, 2.112], [1.271, 4.476, 1.558], [5.949, 4.563, 8.118], [4.3, 9.783, 9.44], [10.376, 3.511, 6.979], [3.509, 7.083, 7.968], [6.523, 0.044, 8.819], [8.743, 0.507, 9.572], [1.864, 6.685, 5.878], [3.218, 5.414, 3.87], [3.741, 9.189, 1.767]], "Si": [[4.514, 5.446, 0.326], [4.717, 10.407, 2.081], [5.477, 7.723, 5.17], [5.423, 0.244, 9.992], [5.869, 2.392, 5.076], [4.47, 10.441, 4.933], [2.434, 6.748, 9.049], [0.437, 1.92, 7.127], [7.313, 6.69, 3.43], [1.117, 1.583, 10.289], [4.386, 6.2, 3.106], [1.725, 4.299, 0.016], [6.96, 7.068, 9.465], [0.45, 8.866, 2.552], [2.066, 5.242, 5.045], [9.573, 9.889, 6.391], [6.1, 3.906, 2.32], [3.851, 2.4, 0.822], [2.668, 9.585, 9.296], [10.075, 6.193, 9.534], [3.004, 7.909, 1.164], [2.771, 2.382, 5.468], [8.763, 8.076, 0.936], [9.943, 0.411, 1.82], [1.93, 10.131, 6.2], [2.273, 0.654, 3.289], [10.023, 6.465, 4.476], [7.607, 4.64, 8.247], [5.882, 5.001, 6.534], [0.625, 7.332, 6.756], [10.095, 3.467, 8.668], [8.67, 1.359, 5.222], [7.966, 2.364, 2.865], [8.058, 9.734, 9.032]]}}, "structure_relaxed_by_dft": {"cubic_cell_side_angstrom": 10.556, "positions_angstrom": {"Mg": [[4.71, 8.514, 7.8], [0.51, 3.297, 3.001], [7.825, 1.452, 7.83], [7.937, 5.394, 0.783], [7.947, 7.396, 6.723], [7.597, 9.487, 3.372], [0.567, 6.112, 2.113], [9.224, 4.281, 5.414], [8.523, 2.076, 0.19]], "N": [[8.317, 0.788, 2.277], [6.066, 5.989, 10.409], [9.87, 9.284, 1.37], [8.361, 6.009, 8.931], [1.793, 1.255, 6.377], [7.783, 8.441, 10.112], [10.507, 1.727, 0.941], [0.741, 6.888, 8.448], [0.527, 5.164, 4.132], [0.43, 2.045, 8.783], [9.747, 6.698, 6.1], [9.652, 1.037, 6.598], [0.553, 9.097, 6.305], [8.359, 3.245, 8.804], [3.598, 1.134, 2.09], [4.382, 1.527, 5.344], [0.213, 4.591, 9.663], [2.942, 5.342, 9.947], [7.069, 7.741, 4.772], [5.998, 5.504, 3.063], [9.723, 6.647, 0.597], [0.795, 10.491, 2.889], [9.157, 2.605, 4.118], [7.672, 7.694, 2.173], [8.541, 9.209, 7.492], [3.905, 6.533, 1.516], [2.467, 8.097, 10.135], [7.686, 3.555, 1.582], [2.822, 10.103, 4.616], [7.145, 1.686, 5.892], [2.374, 2.703, 0.013], [6.291, 2.586, 3.415], [2.473, 3.902, 5.955], [4.692, 3.873, 1.228]], "O": [[5.384, 3.873, 5.537], [4.478, 7.612, 3.901], [1.8, 0.121, 10.009], [5.446, 10.208, 3.562], [6.378, 7.592, 8.042], [7.579, 5.0, 6.536], [5.02, 9.173, 5.916], [8.62, 5.732, 3.854], [2.722, 9.633, 7.61], [8.804, 10.215, 4.852], [1.999, 2.166, 3.902], [10.297, 7.799, 3.591], [5.875, 10.395, 0.931], [5.188, 6.385, 6.079], [4.819, 1.715, 10.187], [1.649, 7.811, 2.126], [1.263, 4.477, 1.55], [5.919, 4.545, 8.11], [4.297, 9.758, 9.435], [10.326, 3.507, 6.955], [3.509, 7.086, 7.946], [6.506, 0.034, 8.78], [8.72, 0.51, 9.545], [1.86, 6.676, 5.864], [3.216, 5.385, 3.867], [3.742, 9.18, 1.765]], "Si": [[4.506, 5.433, 0.318], [4.722, 10.396, 2.074], [5.465, 7.714, 5.164], [5.422, 0.245, 9.967], [5.86, 2.39, 5.067], [4.467, 10.425, 4.926], [2.437, 6.733, 9.028], [0.443, 1.926, 7.102], [7.299, 6.676, 3.433], [1.11, 1.58, 10.265], [4.376, 6.185, 3.103], [1.721, 4.294, 0.006], [6.949, 7.058, 9.448], [0.454, 8.858, 2.562], [2.062, 5.228, 5.043], [9.563, 9.866, 6.374], [6.089, 3.902, 2.31], [3.842, 2.399, 0.816], [2.662, 9.559, 9.283], [10.059, 6.187, 9.521], [3.003, 7.896, 1.171], [2.773, 2.383, 5.467], [8.748, 8.064, 0.942], [9.922, 0.411, 1.823], [1.933, 10.105, 6.183], [2.281, 0.659, 3.283], [10.013, 6.452, 4.482], [7.579, 4.628, 8.25], [5.85, 4.994, 6.53], [0.623, 7.318, 6.751], [10.067, 3.462, 8.649], [8.663, 1.356, 5.205], [7.95, 2.358, 2.856], [8.047, 9.708, 9.01]]}}, "run_times": ["melt and quench on the learned potential PET-MAD-S 1.6 (with VASP's single points, to correct its pressure), 6 runs (96 to 103 atoms): 4,830 to 5,321 s each on 4 vCPUs (AMD EPYC).", "r²SCAN+rVV10 relaxation in VASP, 6 runs (96 to 103 atoms): 200 to 390 s each on 16 vCPUs (AMD EPYC, Intel Xeon).", "r²SCAN response to a field in VASP, 4 runs (96 to 100 atoms): 603 to 858 s each on 16 vCPUs (AMD EPYC, Intel Xeon).", "r²SCAN+rVV10 force constants in VASP, 4 runs (96 to 100 atoms): 363 to 887 s each on 16 vCPUs (AMD EPYC, Intel Xeon).", "r²SCAN+rVV10 elastic constants in VASP, 6 runs (96 to 103 atoms): 497 to 1,014 s each on 16 vCPUs (AMD EPYC, Intel Xeon).", "HSE06 levels in VASP, 4 runs (96 to 100 atoms): 92 to 179 s each on 16 vCPUs (AMD EPYC, Intel Xeon).", "r²SCAN optical spectrum in VASP, 4 runs (96 to 100 atoms): 284 to 504 s each on 16 vCPUs (AMD EPYC, Intel Xeon)."]}